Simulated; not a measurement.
{"material": "amorphous SiO₂/largely crystalline HfO₂ with an oxide layer of 50% Ac and 50% Ce, at 3.6×10¹⁴ cations/cm²", "family": "thinner and thicker dipole layers between amorphous silica and largely crystalline hafnia", "design": {"dopant": "Ce", "codopant": "Ac", "share": 50, "cations": 4}, "added_cations_1e14_per_cm2": {"Ac": 1.81, "Ce": 1.81}, "method": "Learned potentials made this structure. NEP89 quenched the two films, and PET-MAD relaxed them, and then, with every mass set to 25 u, melted the middle of the stack at 5000 K, held it at 3200 K for 4.5 ps, cooled it to 1400 K in 9 ps and then to 100 K, and relaxed it. r²SCAN at 500 eV (PAW, Γ point, dipole correction) then relaxed it for up to 12 steps, towards 0.12 eV/Å. Atoms tagged 0 stayed where the potentials put them, and those tagged 2 moved as one body. The undoped stacks' and crystalline oxides' values were calculated beforehand in the DFT code, with the same PAW files. A threshold shift is the vacuum step of a blank, which is the same stack with a layer of HfO₂, less this stack's. The blank's layer has as many cations as this one. What HSE06 adds to the blank is taken from a blank with eight. No cell was tested for whether bonds still join the silica to the hafnia.", "check_against_measurements": "At this dose the method failed its check. With La, Al and Y, mean shifts from the blank were 0.165 V off, where predicting no shift gives 0.166, though the three came out in the measured order. From the stack with no layer, which wasn't the check's zero, they were 0.05 V off. The measured values were interpolated or scaled from other doses, and the other elements and quantities are unchecked at this one. No measured shift was compared for Ac. No measured shift was compared for Ce.", "limits": "There is no silicon channel, gate metal or fixed charge, and the layer was put at the interface by hand. The potentials have no explicit long-range electrostatics. PET-MAD's energies favour large dipoles more than r²SCAN's do, so it probably exaggerates differences between layers. The slab's free faces can set its gap. The melt's height is fixed by an assumed volume for each oxide, which the added thickness mostly repeats.", "note": "This is one small glass. Its step scatters from glass to glass by 0.6 to 1.2 V, depending on the layer, so only the mean of many is a prediction. A state's shares are as the DFT code divides it among the atoms, and another division would give other shares.", "zero_of_the_shifts": "The blank only adds HfO₂ to HfO₂, which should shift nothing, yet its vacuum step lies 0.21 ± 0.05 V from that of the stack with no layer, for an unknown cause. So the zero of these shifts is unsure by about that much, and those from the blank were mostly more negative than the measured ones.", "threshold_shift_of_all_cells_V": {"mean": -0.385, "standard_error": 0.079, "cells": 124, "mean_from_the_stack_with_no_layer": -0.179}, "r2SCAN": {"vacuum_step_hafnia_less_silica_eV": -0.498, "slab_gap_eV": 1.071, "highest_filled_state_shares": {"Si": 0.03, "O": 0.95, "Hf": 0.0, "Ce": 0.0, "Ac": 0.02}, "lowest_empty_state_shares": {"Si": 0.0, "O": 0.05, "Hf": 0.0, "Ce": 0.95, "Ac": 0.0}, "threshold_shift_V": -0.0, "largest_force_left_eV_per_angstrom": 0.074, "dopants": {"Ac": {"effective_coordination_number": 6.47, "oxygen_bond_angstrom": 2.611, "share_of_its_oxygens_on_Si": 0.67, "share_of_its_oxygens_on_Hf": 0.67}, "Ce": {"effective_coordination_number": 4.31, "oxygen_bond_angstrom": 2.198, "share_of_its_oxygens_on_Si": 0.78, "share_of_its_oxygens_on_Hf": 0.33}}, "Si_O_Si_bridges": 39, "oxygens_on_one_Si": 18, "O_O_bonds": 0}, "structure_from_the_learned_potentials": {"cell_angstrom": [10.5, 10.5, 29.0], "elements": "Si O O Si Si Si Si O O Si Si O Si O O O O O O Si O O Si O O O O Si O Si O Si O O O O O O Si O O O Si O Si O Si Si O Si O Si Si O O Si O O O O O O O Si O Si O O O O O O O O O O Hf O O O O O O Hf Hf O Hf Hf Hf Hf O Hf O O Hf Hf Hf O O O O O O Hf Hf O O O O O O O Hf O O Hf O O O O O Hf O Hf O O O O O O O Hf O Hf O Hf Hf O O O Hf O Hf Hf O O O Ce Ac O O O Ce O Ac", "tags": "11100111110010101000110110011010100010101011100001110010100110110111010111121121121111111211121121112122112111212211122121112212122112112111221111111111111", "positions_angstrom": [[8.534, 0.114, 13.537], [8.663, 4.485, 13.208], [4.042, 7.197, 10.866], [3.596, 3.694, 6.585], [5.059, 10.08, 8.405], [8.908, 4.582, 11.611], [3.629, 5.723, 11.405], [8.906, 0.306, 11.978], [2.045, 5.651, 11.014], [1.252, 6.191, 15.013], [6.963, 6.134, 8.173], [6.933, 4.547, 8.463], [9.486, 9.67, 10.953], [4.485, 0.013, 5.195], [0.122, 8.814, 11.712], [4.47, 0.942, 7.709], [0.298, 2.508, 13.882], [0.477, 1.61, 7.852], [4.698, 9.013, 7.258], [1.615, 8.083, 7.044], [5.17, 7.38, 14.842], [0.008, 5.911, 9.243], [4.222, 6.594, 6.538], [10.42, 4.17, 11.25], [7.925, 3.618, 10.769], [10.227, 4.294, 7.195], [6.672, 10.283, 8.572], [5.593, 10.165, 13.246], [1.598, 10.5, 14.21], [5.058, 1.201, 6.192], [1.228, 5.568, 16.548], [3.952, 9.093, 5.794], [10.045, 10.483, 9.685], [4.401, 7.62, 5.258], [2.312, 8.982, 5.835], [0.42, 6.954, 6.972], [2.784, 2.473, 14.385], [8.428, 6.353, 7.47], [4.326, 3.228, 9.621], [5.656, 6.439, 7.281], [2.203, 7.565, 14.806], [4.059, 3.789, 8.133], [4.008, 8.774, 11.118], [3.407, 2.002, 10.155], [7.209, 3.248, 9.375], [4.502, 2.638, 5.741], [7.608, 0.792, 7.673], [0.862, 3.185, 7.669], [8.03, 2.126, 8.544], [7.627, 7.231, 10.947], [1.874, 10.328, 16.968], [0.886, 4.891, 10.169], [9.959, 5.845, 7.711], [2.048, 3.235, 6.569], [8.29, 8.666, 10.584], [10.395, 0.1, 8.106], [6.785, 6.91, 9.585], [1.39, 3.783, 9.096], [3.802, 5.15, 5.937], [4.274, 9.643, 9.755], [5.273, 9.185, 12.042], [8.996, 0.065, 7.244], [1.451, 4.922, 14.003], [4.73, 5.851, 14.489], [0.916, 9.347, 7.845], [1.66, 3.389, 13.572], [5.8, 2.57, 9.719], [6.936, 7.163, 12.382], [6.688, 1.162, 6.357], [4.36, 4.529, 10.612], [2.917, 7.122, 7.453], [8.789, 6.106, 11.122], [3.974, 0.091, 19.829], [7.588, 2.732, 16.377], [1.432, 1.01, 19.643], [6.722, 0.397, 23.805], [9.045, 3.294, 14.782], [8.247, 1.544, 14.198], [8.652, 6.174, 22.165], [10.214, 6.077, 18.828], [5.203, 1.207, 12.874], [9.916, 4.133, 21.424], [4.99, 3.734, 17.074], [1.142, 1.406, 15.648], [0.884, 8.789, 13.506], [3.613, 5.402, 15.597], [2.965, 1.1, 18.342], [5.037, 6.968, 19.262], [0.167, 2.475, 20.442], [5.25, 5.974, 22.674], [9.286, 10.354, 19.002], [5.578, 2.334, 20.765], [3.722, 5.415, 18.874], [3.563, 9.565, 22.633], [5.836, 10.166, 18.788], [10.346, 6.087, 20.865], [7.589, 7.752, 21.459], [3.892, 2.676, 19.513], [4.69, 10.07, 14.613], [6.424, 6.51, 17.562], [6.635, 4.975, 23.649], [1.369, 3.908, 18.971], [0.355, 7.674, 21.929], [5.482, 10.016, 22.614], [10.49, 9.463, 17.656], [6.708, 8.391, 19.543], [7.396, 2.84, 21.715], [6.204, 6.235, 20.822], [4.542, 0.463, 17.225], [3.793, 7.703, 20.528], [1.974, 2.637, 21.55], [0.85, 8.739, 19.207], [2.727, 0.708, 21.377], [6.048, 8.044, 22.785], [6.092, 4.971, 14.835], [8.306, 6.986, 18.375], [2.535, 2.466, 16.889], [6.368, 0.429, 20.997], [4.608, 4.26, 21.651], [7.112, 10.275, 17.265], [3.496, 6.705, 23.177], [2.895, 4.221, 20.561], [9.201, 8.018, 16.985], [8.278, 1.291, 17.788], [8.531, 9.431, 22.076], [9.875, 0.965, 21.52], [4.603, 8.497, 17.963], [8.887, 2.561, 23.754], [2.718, 9.367, 11.921], [1.823, 5.8, 21.142], [4.443, 1.451, 22.201], [10.106, 4.387, 17.758], [8.13, 4.882, 18.382], [8.164, 1.089, 22.635], [0.016, 3.14, 16.201], [10.213, 9.463, 20.784], [8.289, 4.216, 22.85], [9.074, 7.717, 20.095], [9.517, 2.681, 18.795], [6.562, 1.706, 18.949], [2.446, 7.832, 21.932], [1.441, 9.764, 21.681], [6.784, 4.633, 16.851], [3.034, 4.448, 17.258], [8.69, 5.069, 15.915], [9.545, 9.494, 14.167], [2.133, 3.128, 12.07], [3.042, 1.219, 12.032], [7.964, 7.148, 14.439], [9.932, 0.672, 16.548], [7.101, 9.819, 13.728], [4.073, 5.631, 12.991], [3.8, 8.763, 16.037], [10.458, 6.987, 14.354], [5.185, 1.954, 15.423]]}, "structure_after_r2SCAN": {"cell_angstrom": [10.5, 10.5, 29.0], "elements": "Si O O Si Si Si Si O O Si Si O Si O O O O O O Si O O Si O O O O Si O Si O Si O O O O O O Si O O O Si O Si O Si Si O Si O Si Si O O Si O O O O O O O Si O Si O O O O O O O O O O Hf O O O O O O Hf Hf O Hf Hf Hf Hf O Hf O O Hf Hf Hf O O O O O O Hf Hf O O O O O O O Hf O O Hf O O O O O Hf O Hf O O O O O O O Hf O Hf O Hf Hf O O O Hf O Hf Hf O O O Ce Ac O O O Ce O Ac", "tags": "11100111110010101000110110011010100010101011100001110010100110110111010111121121121111111211121121112122112111212211122121112212122112112111221111111111111", "positions_angstrom": [[8.387, 0.274, 13.463], [8.556, 4.659, 13.156], [3.97, 7.28, 10.844], [3.596, 3.694, 6.585], [5.059, 10.08, 8.405], [8.847, 4.67, 11.564], [3.585, 5.796, 11.367], [8.742, 0.369, 11.888], [2.012, 5.712, 10.964], [1.134, 6.372, 14.97], [6.963, 6.134, 8.173], [6.933, 4.547, 8.463], [9.395, 9.741, 10.9], [4.485, 0.013, 5.195], [0.02, 8.913, 11.705], [4.47, 0.942, 7.709], [0.181, 2.718, 13.802], [0.477, 1.61, 7.852], [4.698, 9.013, 7.258], [1.615, 8.083, 7.044], [4.978, 7.613, 14.769], [0.002, 5.924, 9.234], [4.222, 6.594, 6.538], [10.377, 4.256, 11.26], [7.918, 3.625, 10.761], [10.227, 4.294, 7.195], [6.672, 10.283, 8.572], [5.446, 10.314, 13.168], [1.461, 10.719, 14.088], [5.058, 1.201, 6.192], [1.083, 5.748, 16.494], [3.952, 9.093, 5.794], [10.053, 10.553, 9.684], [4.401, 7.62, 5.258], [2.312, 8.982, 5.835], [0.42, 6.954, 6.972], [2.65, 2.67, 14.344], [8.428, 6.353, 7.47], [4.315, 3.265, 9.638], [5.656, 6.439, 7.281], [2.061, 7.776, 14.806], [4.059, 3.789, 8.133], [3.925, 8.858, 11.087], [3.378, 2.054, 10.198], [7.199, 3.246, 9.373], [4.502, 2.638, 5.741], [7.608, 0.792, 7.673], [0.862, 3.185, 7.669], [8.03, 2.126, 8.544], [7.581, 7.314, 10.866], [1.692, 10.507, 16.866], [0.868, 4.904, 10.154], [9.959, 5.845, 7.711], [2.048, 3.235, 6.569], [8.268, 8.716, 10.426], [10.395, 0.1, 8.106], [6.708, 6.954, 9.541], [1.39, 3.783, 9.096], [3.802, 5.15, 5.937], [4.223, 9.682, 9.721], [5.177, 9.266, 12.022], [8.996, 0.065, 7.244], [1.356, 5.122, 13.934], [4.583, 6.058, 14.462], [0.916, 9.347, 7.845], [1.551, 3.587, 13.506], [5.78, 2.595, 9.738], [6.912, 7.336, 12.304], [6.688, 1.162, 6.357], [4.335, 4.588, 10.606], [2.917, 7.122, 7.453], [8.705, 6.158, 10.998], [3.797, 0.308, 19.75], [7.418, 2.927, 16.276], [1.238, 1.237, 19.557], [6.522, 0.631, 23.718], [8.906, 3.479, 14.723], [8.144, 1.73, 14.078], [8.452, 6.407, 22.078], [10.018, 6.3, 18.749], [5.055, 1.343, 12.76], [9.716, 4.367, 21.336], [4.825, 3.923, 16.996], [0.988, 1.627, 15.578], [0.736, 8.964, 13.496], [3.454, 5.649, 15.57], [2.772, 1.27, 18.259], [4.85, 7.171, 19.188], [-0.031, 2.71, 20.368], [5.05, 6.207, 22.587], [9.094, 10.578, 18.909], [5.373, 2.573, 20.682], [3.57, 5.611, 18.818], [3.363, 9.798, 22.546], [5.663, 10.401, 18.718], [10.145, 6.319, 20.79], [7.389, 7.985, 21.372], [3.682, 2.88, 19.428], [4.489, 10.258, 14.502], [6.24, 6.717, 17.493], [6.434, 5.208, 23.561], [1.2, 4.143, 18.89], [0.154, 7.908, 21.842], [5.282, 10.25, 22.527], [10.296, 9.675, 17.568], [6.512, 8.617, 19.457], [7.196, 3.074, 21.628], [6.007, 6.46, 20.735], [4.345, 0.619, 17.133], [3.585, 7.926, 20.422], [1.774, 2.87, 21.462], [0.655, 8.963, 19.117], [2.526, 0.942, 21.29], [5.848, 8.278, 22.698], [5.966, 5.23, 14.81], [8.118, 7.194, 18.309], [2.351, 2.653, 16.842], [6.168, 0.663, 20.91], [4.408, 4.494, 21.564], [6.91, 10.526, 17.173], [3.296, 6.939, 23.09], [2.692, 4.453, 20.486], [9.007, 8.233, 16.925], [8.11, 1.519, 17.711], [8.331, 9.664, 21.989], [9.675, 1.199, 21.433], [4.408, 8.694, 17.881], [8.687, 2.794, 23.667], [2.63, 9.481, 11.869], [1.623, 6.033, 21.055], [4.243, 1.685, 22.114], [9.933, 4.615, 17.674], [7.942, 5.084, 18.337], [7.964, 1.323, 22.548], [-0.119, 3.349, 16.121], [10.016, 9.696, 20.7], [8.089, 4.45, 22.763], [8.875, 7.949, 20.015], [9.346, 2.904, 18.702], [6.394, 1.936, 18.873], [2.246, 8.066, 21.845], [1.241, 9.997, 21.594], [6.616, 4.833, 16.81], [2.882, 4.622, 17.217], [8.545, 5.246, 15.889], [9.413, 9.685, 14.123], [2.083, 3.284, 12.023], [2.853, 1.315, 12.058], [7.823, 7.324, 14.427], [9.76, 0.896, 16.466], [6.943, 10.018, 13.713], [3.979, 5.743, 12.966], [3.656, 8.98, 15.973], [10.336, 7.158, 14.315], [5.104, 2.117, 15.349]]}, "run_times": ["melt and quench of 2 cells with the learned potential PET-MAD, 64 runs (155 atoms): 1,849 to 4,348 s each on 4 vCPUs (AMD EPYC, Intel Xeon).", "r²SCAN relaxation, 128 runs (155 atoms): 403 to 8,822 s each on 16 vCPUs (AMD EPYC, Intel Xeon).", "HSE06 single point, 4 runs (155 atoms): 722 to 1,228 s each on 16 vCPUs (AMD EPYC, Intel Xeon)."]}